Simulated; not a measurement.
{"material": "amorphous In₅₁Zn₂₂Sn₁₈Hf₉ oxide", "nominal_atomic_percent": {"Hf": 3.56, "In": 20.2, "O": 60.4, "Sn": 7.13, "Zn": 8.71}, "how_its_cells_were_made": "The learned potential PET-MAD-S 1.6 cooled 6 melts of about 99 atoms (starting temperature 3000 to 3800 K) at 66 to 220 K/ps, with its pressure corrected to DFT's, to 45% of their starting temperature, and then to 300 K in a few ps. VASP, in r²SCAN+rVV10 without spin, then relaxed each glass's atoms and volume at 0 K. Springs kept the hot anions from pairing. So fast a quench leaves more disorder than a real glass has, and the composition may really crystallise or unmix.", "cells": 6, "density": {"method": "The volume that VASP's r²SCAN+rVV10 gave after the learned potential's quench.", "known_error": "It was 4% from the measured density (root mean square) in 45 oxide glasses and dense films.", "g_per_cm3": 6.9}, "thermal_conductivity": {"method": "Calculated by the harmonic theory of Allen and Feldman, in r²SCAN+rVV10 without spin, by our plane-wave PAW DFT code. That relaxed each cell's atoms again at its volume, to 0.003 eV/Å, and found its force constants by perturbation theory, at 500 eV and Γ. They were interpolated to 4×4×4 wavevectors, with the long-ranged forces of the Born charges. A mode's diffusivity sums its couplings to the others by the heat flux, and we gave that sum's delta function a Gaussian's standard deviation of 0.97 to 1 meV, which is four spacings of the lower half of the modes. The modes have Bose–Einstein statistics, and the structure is frozen at every temperature. Anharmonicity, the long free paths of sound waves, any electrons' heat and a film's interfaces are left out.", "known_error": "It usually reads low, and it failed its check on films. For about 55 bulk oxide glasses at room temperature, it gave a median 0.8 of the measured value, and 0.65 to 1.1 for eight in ten. About a quarter of those were measured as diffusivities, which we multiplied by our own heat capacities. For 19 oxide and nitride films the median was 0.8 too, but that range was 0.5 to 1.6, and it predicted the changes between one laboratory's films no better than assuming none. In–Zn and In–Ga–Zn oxides read 0.45 to 0.75, and no oxide of Hf or Zr could be checked. Other temperatures are nearly unchecked, and the cold values can be much lower still, as Si₃N₄'s was at 100 K.", "numerical_tests": "In tests on three to fourteen oxide cells each, other k-points, a higher cutoff or HSE06 moved the value at 300 K by under 2%. Twice the atoms moved Al₂O₃'s by 2%, and SiO₂'s by −1 ± 8%. VASP's force constants, with our own sum, agreed within 3% in two cells.", "cautions": ["Some of these results are doubtful; see the notes after them."], "at_300_k_w_per_m_k": 0.789, "its_standard_error_over_the_cells": 0.01, "by_cell_at_300_k_w_per_m_k": {"1": 0.752, "2": 0.777, "3": 0.793, "4": 0.807, "5": 0.785, "6": 0.821}, "thermal_diffusivity_at_300_k_mm2_per_s": 0.311, "by_temperature_w_per_m_k": {"100 K": 0.442, "150 K": 0.58, "200 K": 0.677, "250 K": 0.743, "300 K": 0.789, "400 K": 0.844, "500 K": 0.874, "600 K": 0.892}, "notes_on_the_results": {"cautions": ["In cells 1 and 5, the Bragg reflections are near or over our limit for a glass, so there may be some crystalline order."]}}, "minimum_thermal_conductivity": {"method": "Cahill and Pohl's formula, for comparison, with the speeds of sound from Voigt's averages of VASP's r²SCAN+rVV10 elastic constants. For those a learned potential proposed how the ions follow a strain.", "known_error": "For about 75 oxides and nitrides, the value at 300 K was a median 1.0 times the measured one, and 0.7 to 1.6 for eight in ten. Such cells' Young's moduli average about a fifth under the measured ones, so the speeds are probably a tenth low.", "longitudinal_and_transverse_speeds_km_per_s": [4.73, 2.43], "at_300_k_w_per_m_k": 0.88, "at_high_temperature_w_per_m_k": 0.97}, "thermodynamics": {"method": "Our harmonic sums over the same r²SCAN+rVV10 modes of our DFT code, at constant volume.", "known_error": "They weren't checked against measurements. They leave out anharmonicity, expansion, the glass transition and the configurational entropy.", "heat_capacity_j_per_g_k": {"100 K": 0.167, "150 K": 0.241, "200 K": 0.298, "250 K": 0.339, "300 K": 0.368, "400 K": 0.405, "500 K": 0.425, "600 K": 0.437}, "vibrational_entropy_at_300_k_j_per_k_and_mole_of_atoms": 22.1, "zero_point_energy_mev_per_atom": 61.7}, "vibrations": {"method": "Our sums over the same harmonic r²SCAN+rVV10 modes and Allen–Feldman diffusivities of our DFT code, with the cells pooled. A participation ratio is 1 where all atoms share a mode's energy equally.", "known_error": "They weren't checked against measurements. In four cells of various glasses, VASP's wavenumbers agreed within about 5 cm⁻¹ (root mean square). So small a cell describes the lowest band poorly, and overstates a localised mode's participation ratio.", "columns": ["per cent of the modes", "their mean diffusivity in mm²/s", "per cent of the conductivity at 300 K", "their mean participation ratio at Γ", "per cent of the infrared intensity at Γ, by the Born charges of every cell"], "by_wavenumber_per_cm": {"0 to 50": [2.0, 0.82, 6.5, 0.16, 0.2], "50 to 100": [9.7, 0.444, 17.4, 0.27, 1.3], "100 to 150": [12.3, 0.396, 19.3, 0.31, 2.2], "150 to 200": [9.8, 0.365, 13.7, 0.36, 4.7], "200 to 250": [8.7, 0.269, 8.6, 0.36, 5.8], "250 to 300": [7.2, 0.203, 5.2, 0.34, 8.9], "300 to 350": [6.5, 0.212, 4.6, 0.28, 12.7], "350 to 400": [6.5, 0.238, 4.9, 0.26, 14.8], "400 to 450": [6.5, 0.259, 4.9, 0.27, 13.4], "450 to 500": [6.9, 0.262, 4.9, 0.28, 13.6], "500 to 550": [6.4, 0.244, 3.9, 0.26, 7.8], "550 to 600": [5.8, 0.228, 3.0, 0.24, 5.9], "600 to 650": [5.1, 0.195, 2.0, 0.19, 4.0], "650 to 700": [4.0, 0.116, 0.8, 0.12, 2.2], "700 to 750": [2.0, 0.062, 0.2, 0.07, 1.6], "750 to 800": [0.6, 0.016, 0.0, 0.03, 0.5], "800 to 850": [0.1, 0.009, 0.0, 0.02, 0.2], "850 to 900": [0.1, 0.021, 0.0, 0.02, 0.1]}}, "dielectric_response": {"method": "Perturbation theory in r²SCAN+rVV10 by our DFT code, on a shifted 2×2×2 mesh, with the ions' part from the harmonic modes at Γ. One soft mode can dominate that part in a cell, so these are medians over every cell.", "known_error": "These weren't themselves checked against measurements. In 356 oxide cells both constants were a median 2% above those of a method in VASP, whose static constant erred by about 25% against measured oxides. That one was 1.6 to 1.8 times too high for five of nine films with much La or Zr, and only 0.4 to 0.6 of the four highest measured constants, those of Nb₂O₅, SrTa₂O₆, LaLuO₃ and a bismuth borate.", "electronic_dielectric_constant": 4.37, "static_dielectric_constant": 16.8, "mean_born_charges_e": {"Hf": 4.88, "In": 3.29, "O": -2.18, "Sn": 4.06, "Zn": 2.18}}, "notes_on_the_results": {"remarks": ["1 of the 6 melts showed Bragg peaks at first, and ended amorphous only when cooled again, faster."]}, "run_times": ["r²SCAN+rVV10 relaxation, perturbation theory with a field and Allen–Feldman sums in our DFT code, 6 runs (98 to 101 atoms): 503 to 745 s each on 16 vCPUs (AMD EPYC)."]}